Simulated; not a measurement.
{"about": "The threshold displacement energy is the least kinetic energy that one atom of a crystal has to be given for a defect to be left behind. It decides which ions and electrons damage the crystal in plasma etching, ion implantation and electron microscopy, and it depends strongly on the direction of the kick.", "case": "Al, bonded to 4 Sb, in AlSb (zinc blende structure), kicked in one direction (random direction 6, along [1 1 0.17], 28° from pointing at a bonded neighbour)", "series": ["Displacing Al, bonded to 4 Sb, in AlSb (zinc blende structure), as the kick's direction (indexed in cubic axes) changes", "Displacing an atom A, bonded to 4 X, in crystals AX of the zinc blende structure, with the kick's direction fixed (random direction 6, along [1 1 0.17], 28° from pointing at a bonded neighbour), as the crystal changes"], "method": "Born–Oppenheimer molecular dynamics in r²SCAN, in VASP (plane waves to 300 eV, the PAW files Al, Sb, one mean-value k-point, no spin, and Gaussian smearing of 0.1 eV), in a cell of 144 atoms at the lattice constants of r²SCAN. One atom of the relaxed crystal is given the kick, and our own velocity Verlet integrator moves the atoms on VASP's forces. Friction on the half of the atoms that lie farthest from the kick stands in for the rest of the crystal. A trajectory ends once every atom is back on a site of its own element, though not necessarily its first one, or once the damage has stopped changing. What is left is then relaxed, and counts as damage if an atom is still out of place and the cell lies over 0.5 eV above the perfect one. The kick is raised in strides of 20%, or more while no atom gets far, and the first stride that leaves damage is halved. Where an atom first went over 1.8 bonds and came back, at under two thirds of the threshold, the kicks 9.5% on either side are tried too.", "limits": "The nuclei are classical and start at rest, with no thermal or zero-point motion, which would blur the threshold. The electrons stay in their lowest state without spin, so excited states and doping play no part. The cell as a whole is neutral, though a vacancy and an interstitial in it can take opposite charges. Damage counts as lasting if it's still there at the end, however small the barrier to its healing, so much of it may not survive at room temperature. A stronger kick doesn't always leave more damage, and a narrow window of damage can be missed between the kicks that were tried, or below them.", "tests_of_the_method": "The cell's size, the friction and the rules for ending a trajectory were tested without DFT, on 180 thresholds in eight classical models of Si, diamond, SiC, GaN, CdTe, quartz and MgO, against longer runs in cells of about 4,000 atoms with no friction, and with the damage relaxed in both. Of the thresholds for any damage, 60% were the same and 86% within 20%, but 8% differed by over a factor of 1.5, and those for a vacancy and an interstitial did about as well. In the same models a search in steps of 9.5% found a lower window of damage in a tenth of the cases, a median 30% lower. The PAW files' errors at short range are from two free atoms' energy in r²SCAN, in VASP at 400 eV, less that with all electrons, in PySCF. Of 24 relaxed vacancy–interstitial pairs that were drawn at random (in Al2O3, AlN, GaAs, Ge, MgO, Si3N4, SiC, SiGe, SiO2), and run for 0.5 ps at about 250 K, 24 lasted. ", "lab_check": "In tetrahedral semiconductors this method passed its check against measurements. It sets r²SCAN's least threshold for a vacancy and an interstitial, over 10 to 16 directions, against one study's least threshold for each atom, as measured by irradiation with electrons: Si in Si, 10.4 against 12.9 eV (−19%, Loferski and Rappaport, Phys. Rev. 111, 432 (1958)); Ge in Ge, 9.52 against 14.5 eV (−34%, Loferski and Rappaport, Phys. Rev. 111, 432 (1958)); C in diamond, 31.1 against 35 eV (−11%, Phys. Rev. B 14, 3690 (1976)); C in SiC (3C), 18 against 21 eV (−14%, Limoge, C. R. Physique 9, 370 (2008)); As in GaAs, 10.4 against 10 eV (+4%, Barry et al., IEEE Trans. Nucl. Sci. 37, 1726 (1990)); P in InP, 10.4 against 8 eV (+30%, Massarani and Bourgoin, Phys. Rev. B 34, 2470 (1986)); Ga in GaN, 23.7 against 19 eV (+25%, IEEE Trans. Nucl. Sci. (2002)). The median error is 19%, against a pass mark of 25%. Of the 13 pairs whose measured values differ by a factor of 1.5 or more, 11 are in the right order, against a mark of 80%, and the error in their log ratios is 32% of those ratios' size, against a mark of 50%. Our rule for an empty site was changed after InP's first results had been seen. That is 7 of the 14 atoms that were planned, and the rest were left out for their cost and their little use in chips. Indium in InP wasn't among them, as its two measurements disagree (3 to 4 eV, and 6.7), but our 10.4 eV is at least 55% over both, and with 6.7 the pairs' order would just miss its mark. Our damage may be among any element and has to last only a picosecond or less, whereas a measurement is put down to one element, and sees only defects that last far longer.", "crystal_in_r²SCAN": {"name": "AlSb (zinc blende structure)", "axes_in_which_directions_are_indexed_Å": {"a": [6.181, 0.0, 0.0], "b": [0.0, 6.181, 0.0], "c": [0.0, 0.0, 6.181]}, "volume_per_atom_Å³": 29.52, "masses_Da": {"Al": 26.98, "Sb": 121.76}, "shortest_distance_between_the_supercell's_images_Å": 18.0, "the_struck_atom's_bonds_Å": {"Sb": [2.68, 2.68, 2.68, 2.68]}, "the_struck_atom's_Bader_charge": 1.7, "mean_Bader_charges": {"Al": 1.7, "Sb": -1.7}}, "direction": {"name": "random direction 6, along [1 1 0.17], 28° from pointing at a bonded neighbour", "unit_vector": [0.7, 0.704, 0.12], "atoms_near_its_line": [{"element": "Sb", "ahead_Å": 2.36, "aside_Å": 1.27}, {"element": "Al", "ahead_Å": 4.34, "aside_Å": 0.53}]}, "threshold_displacement_energy_in_r²SCAN": {"for_any_lasting_damage": {"eV": 15.0, "between_eV": [14.3, 15.7]}, "for_a_vacancy_and_an_interstitial": {"eV": 16.4, "between_eV": [15.7, 17.2]}, "about": "Each is the middle of the two kicks that it lies between. The second needs an empty site: one that is left over when as many sites as possible are each given an atom of their own, within 0.8 of their shortest bond, or 0.65 for an atom of another element that has a nearer site. The second is usually sought up to three times the first, or 153 eV. The first also counts switched bonds and swapped atoms, if they cost over 0.5 eV. Either counts damage among any of the crystal's elements, and not only the struck one."}, "kicks_tried_in_r²SCAN": [{"kick_eV": 6.91, "outcome": "no damage: the crystal healed", "farthest_move_of_the_struck_atom_Å": 2.8, "most_kinetic_energy_of_another_atom_eV": 1.5, "fs": 327, "steps": 88, "drift_in_energy_as_percent_of_the_kick": 0.6}, {"kick_eV": 8.29, "outcome": "no damage: the crystal healed", "farthest_move_of_the_struck_atom_Å": 2.97, "most_kinetic_energy_of_another_atom_eV": 1.8, "fs": 289, "steps": 79, "drift_in_energy_as_percent_of_the_kick": -0.3}, {"kick_eV": 9.95, "outcome": "no damage: the crystal healed", "farthest_move_of_the_struck_atom_Å": 3.15, "most_kinetic_energy_of_another_atom_eV": 2.1, "fs": 354, "steps": 105, "drift_in_energy_as_percent_of_the_kick": 0.0}, {"kick_eV": 11.9, "outcome": "no damage: the crystal healed", "farthest_move_of_the_struck_atom_Å": 3.4, "most_kinetic_energy_of_another_atom_eV": 2.4, "fs": 318, "steps": 109, "drift_in_energy_as_percent_of_the_kick": 0.1}, {"kick_eV": 14.3, "outcome": "no damage: the crystal healed", "farthest_move_of_the_struck_atom_Å": 3.91, "most_kinetic_energy_of_another_atom_eV": 2.7, "fs": 658, "steps": 181, "drift_in_energy_as_percent_of_the_kick": -0.4}, {"kick_eV": 15.7, "outcome": "damage with no empty site (atoms on another element's site: 1 Al and 1 Sb)", "farthest_move_of_the_struck_atom_Å": 5.97, "most_kinetic_energy_of_another_atom_eV": 2.9, "stored_energy_eV": 2.57, "fs": 1595, "steps": 367, "drift_in_energy_as_percent_of_the_kick": -0.5}, {"kick_eV": 17.2, "outcome": "damage (empty sites: 1 Al; atoms between sites or sharing one: 1 Al)", "farthest_move_of_the_struck_atom_Å": 7.36, "most_kinetic_energy_of_another_atom_eV": 3.1, "stored_energy_eV": 4.64, "fs": 1315, "steps": 321, "drift_in_energy_as_percent_of_the_kick": -0.5}], "course_of_the_weakest_damaging_kick_in_r²SCAN": {"kick_eV": 15.7, "columns": ["fs", "the struck atom's distance from its site, Å", "its kinetic energy, eV", "the cell's potential energy, eV"], "rows": [[3.19, 0.34, 15.17, 0.53], [5.37, 0.56, 14.06, 1.63], [7.65, 0.78, 12.15, 3.5], [11.5, 1.11, 8.2, 7.14], [16.16, 1.4, 6.92, 7.19], [24.92, 1.88, 9.56, 3.03], [36.0, 2.57, 8.53, 4.23], [53.74, 3.65, 3.54, 9.04], [81.68, 4.36, 2.83, 7.98], [122.09, 5.45, 1.29, 10.54], [182.39, 5.64, 0.33, 13.07], [273.4, 5.69, 0.08, 10.55], [404.86, 5.66, 0.06, 9.4], [609.39, 5.01, 0.63, 9.69], [914.48, 3.89, 0.06, 7.45], [1365.79, 3.8, 0.02, 6.93]], "highest_potential_energy": {"eV": 13.29, "as_percent_of_the_kick": 85, "fs": 187.3, "the_struck_atom's_distance_from_its_site_Å": 5.6}, "most_kinetic_energy_of_another_atom": {"element": "Sb", "eV": 2.93, "fs": 26.3}, "closest_approaches_Å": {"Al–Al": 2.23, "Al–Sb": 1.83, "Sb–Sb": 2.66}, "error_of_the_PAW_files_for_two_free_atoms_that_close_as_percent_of_the_kick": {"Al–Sb": 0.0}}, "what_it_leaves_in_r²SCAN": {"kick_eV": 15.7, "the_struck_atom_ends": "on another site of its own element, 4.3 Å from its start", "empty_sites": [], "atoms_out_of_place": 2, "those_atoms": [{"atom": "another Al (number 50)", "moved_Å": 2.61, "nearest_site": "Sb", "from_that_site_Å": 0.24, "neighbours_Å": [["Al", 2.53], ["Al", 2.53], ["Al", 2.53], ["Sb", 2.69]]}, {"atom": "another Sb (number 1)", "moved_Å": 2.45, "nearest_site": "Al", "from_that_site_Å": 0.23, "neighbours_Å": [["Al", 2.69], ["Sb", 2.87], ["Sb", 2.87], ["Sb", 2.87]]}], "atoms_that_took_a_like_atom's_site": 1, "stored_energy_eV": 2.57, "stored_as_percent_of_the_kick": 16}, "what_the_weakest_kick_that_empties_a_site_leaves_in_r²SCAN": {"kick_eV": 17.2, "the_struck_atom_ends": "between sites, 6.6 Å from its start", "empty_sites": [{"element": "Al", "from_the_struck_atom's_site_Å": 0.0}], "atoms_out_of_place": 1, "those_atoms": [{"atom": "the struck Al (number 0)", "moved_Å": 6.6, "nearest_site": "Al", "from_that_site_Å": 2.53, "from_the_nearest_empty_site_or_its_periodic_image_Å": 6.6, "neighbours_Å": [["Al", 2.81], ["Al", 2.82], ["Al", 2.83], ["Al", 2.84], ["Sb", 3.01], ["Sb", 3.05], ["Sb", 3.07], ["Sb", 3.16]]}], "atoms_that_took_a_like_atom's_site": 0, "stored_energy_eV": 4.64, "stored_as_percent_of_the_kick": 27}, "energies_by_method": {"about": "Single points in VASP, without spin, on the r²SCAN structures from the kick of 15.7 eV, each less the perfect cell's energy in the same method. They show how far the methods agree on the energies behind the threshold, and aren't thresholds themselves.", "potential_energy_of_its_highest_frame": {"r²SCAN": {"eV": 13.29}, "PBEsol": {"eV": 11.3, "percent_over_r²SCAN": -15.0}, "RPBE": {"eV": 11.79, "percent_over_r²SCAN": -11.3}, "HSE06": {"eV": 13.68, "percent_over_r²SCAN": 2.9}, "with_other_settings": {"r²SCAN on four k-points": {"eV": 13.28, "percent_over_r²SCAN": -0.1}}, "the_methods_agree_on_its_sign": true}, "energy_stored_in_the_relaxed_damage": {"r²SCAN": {"eV": 2.57}, "PBEsol": {"eV": 2.24, "percent_over_r²SCAN": -12.9}, "RPBE": {"eV": 2.25, "percent_over_r²SCAN": -12.7}, "HSE06": {"eV": 2.66, "percent_over_r²SCAN": 3.5}, "with_other_settings": {"r²SCAN on four k-points": {"eV": 2.58, "percent_over_r²SCAN": 0.5}}, "the_methods_agree_on_its_sign": true}, "spin": "In r²SCAN, a start from parallel moments on the atoms around the damage finds no lower state with spin."}, "projectiles_from_r²SCAN's_threshold_for_any_damage": {"about": "The least energy with which each could hand a free atom of this element 15.0 eV, in one head-on collision. These aren't a real ion's thresholds: it loses energy on its way in and pushes on several atoms at once, but in a compound can hand on more by way of another element's atom.", "ions_eV": {"H": 108.0, "He": 33.3, "B": 18.4, "F": 15.5, "Ar": 15.6, "As": 19.3, "Xe": 26.5}, "electron_keV": 160.0}, "structures": {"about": "Lengths are in Å, positions are Cartesian, and atoms are counted from 0.", "primitive_cell": {"symbols": ["Al", "Sb"], "cell": [[0.0, 3.0907, 3.0907], [3.0907, 0.0, 3.0907], [3.0907, 3.0907, 0.0]], "positions": [[0.0, 0.0, 0.0], [1.5453, 1.5453, 1.5453]]}, "struck_atom_of_the_primitive_cell": 0, "supercell_in_primitive_vectors": [[-5, 2, 2], [-2, 5, -1], [2, 1, -5]], "struck_atom_of_the_supercell": {"number": 0, "starts_at": [15.453, -12.363, -3.091]}, "supercell_after_the_kick_of_15.7_eV": {"symbols": ["Al", "Sb", "Al", "Sb", "Al", "Sb", "Al", "Sb", "Al", "Sb", "Al", "Sb", "Al", "Sb", "Al", "Sb", "Al", "Sb", "Al", "Sb", "Al", "Sb", "Al", "Sb", "Al", "Sb", "Al", "Sb", "Al", "Sb", "Al", "Sb", "Al", "Sb", "Al", "Sb", "Al", "Sb", "Al", "Sb", "Al", "Sb", "Al", "Sb", "Al", "Sb", "Al", "Sb", "Al", "Sb", "Al", "Sb", "Al", "Sb", "Al", "Sb", "Al", "Sb", "Al", "Sb", "Al", "Sb", "Al", "Sb", "Al", "Sb", "Al", "Sb", "Al", "Sb", "Al", "Sb", "Al", "Sb", "Al", "Sb", "Al", "Sb", "Al", "Sb", "Al", "Sb", "Al", "Sb", "Al", "Sb", "Al", "Sb", "Al", "Sb", "Al", "Sb", "Al", "Sb", "Al", "Sb", "Al", "Sb", "Al", "Sb", "Al", "Sb", "Al", "Sb", "Al", "Sb", "Al", "Sb", "Al", "Sb", "Al", "Sb", "Al", "Sb", "Al", "Sb", "Al", "Sb", "Al", "Sb", "Al", "Sb", "Al", "Sb", "Al", "Sb", "Al", "Sb", "Al", "Sb", "Al", "Sb", "Al", "Sb", "Al", "Sb", "Al", "Sb", "Al", "Sb", "Al", "Sb", "Al", "Sb"], "cell": [[12.3627, -9.272, -9.272], [12.3627, -9.272, 9.272], [-12.3627, -9.272, 9.272]], "positions": [[18.49, -9.33, -3.07], [15.58, -12.23, -2.96], [15.5, -15.47, 0.05], [17.03, -13.9, 1.57], [15.46, -18.55, 3.09], [17.0, -17.01, 4.64], [18.54, -15.47, 3.1], [20.09, -13.91, 4.63], [15.45, -21.63, 6.18], [17.0, -20.09, 7.73], [9.27, -9.28, -6.18], [10.82, -7.73, -4.64], [9.27, -12.35, -3.08], [10.82, -10.81, -1.54], [12.35, -9.22, -3.04], [13.91, -7.7, -1.52], [9.27, -15.45, 0.0], [10.81, -13.91, 1.55], [12.35, -12.32, 0.05], [13.91, -10.79, 1.57], [9.28, -18.55, 3.08], [10.81, -17.0, 4.63], [12.36, -15.45, 3.1], [13.91, -13.91, 4.64], [15.45, -12.36, 3.09], [17.01, -10.81, 4.62], [9.27, -21.64, 6.19], [10.81, -20.09, 7.73], [12.36, -18.55, 6.18], [13.9, -17.0, 7.72], [15.45, -15.46, 6.18], [17.0, -13.91, 7.72], [9.29, -24.74, 9.28], [10.81, -23.17, 10.82], [6.18, -9.27, -3.09], [7.73, -7.72, -1.55], [3.09, -15.44, 0.0], [4.63, -13.89, 1.54], [6.18, -12.36, 0.0], [7.73, -10.82, 1.54], [9.28, -9.26, 0.01], [10.82, -7.72, 1.55], [3.14, -18.5, 3.08], [4.67, -16.98, 4.63], [6.18, -15.44, 3.08], [7.73, -13.91, 4.64], [9.27, -12.36, 3.1], [10.81, -10.81, 4.65], [12.35, -9.27, 3.11], [13.91, -7.72, 4.64], [4.77, -19.95, 7.87], [7.72, -17.01, 7.7], [9.27, -15.45, 6.19], [10.82, -13.9, 7.72], [12.37, -12.36, 6.18], [13.92, -10.81, 7.72], [6.13, -21.61, 9.21], [7.72, -20.11, 10.8], [9.25, -18.54, 9.27], [10.81, -17.0, 10.81], [-0.01, -12.36, 0.0], [1.55, -10.82, 1.54], [3.09, -9.27, -0.01], [4.64, -7.73, 1.54], [6.18, -6.18, -0.01], [7.73, -4.64, 1.55], [0.0, -15.44, 3.09], [1.55, -13.91, 4.64], [3.09, -12.36, 3.09], [4.64, -10.82, 4.64], [6.18, -9.28, 3.09], [7.72, -7.73, 4.63], [3.09, -15.46, 6.18], [4.64, -13.92, 7.73], [6.18, -12.37, 6.19], [7.73, -10.82, 7.73], [9.27, -9.27, 6.2], [10.83, -7.73, 7.73], [3.11, -18.6, 9.22], [4.62, -17.02, 10.81], [6.18, -15.48, 9.27], [7.71, -13.92, 10.82], [9.26, -12.38, 9.28], [10.82, -10.82, 10.81], [6.19, -18.55, 12.33], [7.72, -17.01, 13.91], [-0.02, -6.19, -0.01], [1.54, -4.64, 1.52], [3.1, -3.09, -0.01], [4.64, -1.54, 1.54], [-3.09, -12.35, 3.09], [-1.54, -10.82, 4.64], [-0.01, -9.28, 3.08], [1.54, -7.74, 4.64], [3.05, -6.21, 3.06], [4.69, -4.7, 4.57], [-3.09, -15.45, 6.18], [-1.55, -13.89, 7.72], [0.0, -12.36, 6.18], [1.56, -10.82, 7.73], [3.1, -9.28, 6.19], [4.64, -7.73, 7.73], [6.22, -6.19, 6.23], [7.75, -4.64, 7.76], [-0.01, -15.44, 9.27], [1.55, -13.91, 10.82], [3.1, -12.38, 9.27], [4.64, -10.82, 10.82], [6.19, -9.28, 9.28], [7.73, -7.73, 10.82], [3.1, -15.46, 12.36], [4.63, -13.91, 13.91], [6.18, -12.37, 12.37], [7.73, -10.82, 13.91], [3.1, -18.54, 15.44], [4.64, -16.99, 17.0], [0.01, 0.0, 0.0], [1.54, 1.55, 1.55], [-3.1, -6.19, 3.09], [-1.56, -4.64, 4.64], [-0.03, -3.13, 3.06], [1.48, -1.48, 4.57], [-6.18, -12.36, 6.17], [-4.64, -10.81, 7.73], [-3.09, -9.27, 6.18], [-1.55, -7.73, 7.74], [-0.02, -6.21, 6.15], [1.48, -4.7, 7.8], [-3.1, -12.35, 9.27], [-1.54, -10.82, 10.81], [0.01, -9.28, 9.27], [1.54, -7.73, 10.82], [-3.09, -15.45, 12.37], [-1.54, -13.91, 13.91], [0.0, -12.37, 12.36], [1.54, -10.82, 13.91], [0.01, -15.45, 15.45], [1.54, -13.9, 17.0], [-6.18, -6.18, 6.18], [-4.64, -4.63, 7.73], [-6.18, -9.26, 9.27], [-4.64, -7.72, 10.82], [-6.14, -12.32, 12.35], [-4.61, -10.79, 13.91]]}}, "run_times": ["r²SCAN relaxation of the crystal's own cell in VASP (2 atoms): 74 s on 16 vCPUs (Intel Xeon).", "r²SCAN relaxation in VASP (144 atoms): 1,142 s on 32 vCPUs (AMD EPYC).", "a leg of a r²SCAN trajectory in VASP, 15 runs (144 atoms): 503 to 3,690 s each on 32 vCPUs (AMD EPYC, Intel Xeon).", "r²SCAN relaxation after a trajectory, in VASP, 2 runs (144 atoms): 407 to 441 s each on 32 vCPUs (AMD EPYC).", "single points in VASP (r²SCAN, PBEsol, RPBE), 3 runs (144 atoms): 128 to 173 s each on 32 vCPUs (AMD EPYC, Intel Xeon).", "single point in VASP (r²SCAN), 4 runs (144 atoms): 237 to 542 s each on 32 vCPUs (AMD EPYC, Intel Xeon).", "single points in VASP (r²SCAN, HSE06), 3 runs (144 atoms): 1,514 to 1,699 s each on 32 vCPUs (AMD EPYC, Intel Xeon).", "r²SCAN single point in VASP, with Bader's charges by critic2 (144 atoms): 187 s on 32 vCPUs (AMD EPYC)."]}